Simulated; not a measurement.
{"material": "monolayer PtSe₂ on TiTe₂", "family": "contacts to monolayer semiconductors", "design": {"channel": "PtSe2", "contact": "TiTe2", "face": null}, "system": "monolayer PtSe₂ on TiTe₂", "channel": "PtSe₂", "contact": "TiTe₂", "contact_structure": "1T", "contact_face": "(0001)", "method": "One unstrained sheet on a slab of the contact, relaxed in r²SCAN+rVV10 by our DFT code, with 0.1 eV of Gaussian smearing, from a structure that the learned potential PET-MAD had chosen and relaxed. The free sheet's HSE06 band edges, with spin–orbit shifts from r²SCAN in VASP, are placed by the electrostatic potential at the sheet's innermost atoms. The values are the cells' weighted mean.", "check_against_measurements": {"summary": "Against published spectra of 18 monolayers on clean conductors (such as those of Bruix et al.), hole barriers were 0.20 eV off (root mean square, and 0.64 at worst), and the change from one channel to another 0.13 eV off, while three monolayer transistors' electron barriers (Xing et al. and Liu et al.) were 0.16 to 0.63 eV under the calculated ones. The change from one contact to another is much less sure: in those spectra it was 0.23 eV off, no better than predicting no change (0.20), and in devices, mostly of thicker flakes that were calculated as one sheet, it was 0.34 eV off against 0.42, a gain that rests on one laboratory's series, with only 5 of 14 large calculated changes measured at half their size or more. One more measured contact gave no result, as its relaxation didn't settle. A later comparison, with one spectrum each of MoSSe, WSSe, PtTe₂, phosphorene, arsenene and PbI₂ (such as that of Sakano et al.), was worse: their hole barriers were 0.38 eV off (0.73 for phosphorene), and a change of channel 0.41 eV, against 0.73 for predicting none. Beyond those, only the dichalcogenides of Mo and W, PtSe₂, InSe and GaSe were compared. The other properties, the metallic compounds and most of the other contacts weren't.", "properties": {"electron barrier": {"bar": "missed, with an error of 0.23 eV in a change of contact in spectra, against 0.20 for predicting no change, though it met the bar in devices and, over all the spectra, for a change of channel", "least_change_taken_as_resolved": "0.45 eV"}, "hole barrier": {"bar": "missed, with an error of 0.23 eV in a change of contact in spectra, against 0.20 for predicting no change, though it met the bar in devices and, over all the spectra, for a change of channel", "least_change_taken_as_resolved": "0.45 eV"}}, "failed": {"a barrier's change between two contacts, against spectra": "an error in a change of 0.23 eV, against a bar of 0.40 and 0.20 for predicting no change, though it beat that against devices"}}, "limits": "This is an ideal, clean and static contact to an undoped sheet, unlike a metal that is evaporated straight onto one. The free sheet's edges are moved rigidly, which leaves out the contact's screening of the gap and the mixing of their states. Barriers read from transistors can be far lower. Only pure Fe, Co and Ni have spin, and no charge density wave is looked for, though a contact's free top layer can relax into one. The sheet can shift one thin slab's work function by up to about 0.3 eV.", "definitions": "The electron barrier is the sheet's conduction edge less the Fermi level, and the hole barrier the Fermi level less its valence edge. The spacing is between the two facing planes of atoms. The work of separation parts the two without letting either relax.", "free_sheet": {"structure": "1T", "lattice_A": [3.684, 3.684], "ionisation_energy_eV": 5.874, "electron_affinity_eV": 4.133}, "values": {"electron_barrier_eV": 0.885, "hole_barrier_eV": 0.856, "work_function_of_slab_underside_eV": 5.025, "vacuum_level_change_on_adding_sheet_eV": 0.001, "rigid_work_of_separation_J_per_m2": 0.292, "spacing_between_outer_planes_A": 3.354}, "cells": [{"contact_thickness": "2 layers", "contact_strains": [-0.0263, -0.0263], "area_A2": 11.76, "weight": 0.338, "values": {"electron_barrier_eV": 0.807, "hole_barrier_eV": 0.934, "work_function_of_slab_underside_eV": 4.917, "vacuum_level_change_on_adding_sheet_eV": 0.043, "rigid_work_of_separation_J_per_m2": 0.349, "spacing_between_outer_planes_A": 3.123}, "largest_force_eV_per_A": 0.036, "structure_from_learned_potential": {"cell_A": [[3.684, 0.0, 0.0], [-1.842, 3.191, 0.0], [0.0, 0.0, 30.194]], "symbols": ["Pt", "Se", "Se", "Te", "Ti", "Te", "Te", "Ti", "Te"], "positions_A": [[1.868, 1.028, 21.856], [1.867, 3.156, 23.194], [3.709, 2.092, 20.541], [0.01, -0.032, 17.446], [1.853, 1.026, 15.69], [0.01, 2.097, 13.933], [0.0, 0.0, 10.519], [1.842, 1.064, 8.762], [0.0, 2.127, 7.0]]}, "structure_after_dft": {"cell_A": [[3.684, 0.0, 0.0], [-1.842, 3.191, 0.0], [0.0, 0.0, 30.194]], "symbols": ["Pt", "Se", "Se", "Te", "Ti", "Te", "Te", "Ti", "Te"], "positions_A": [[1.864, 1.028, 21.844], [1.863, 3.155, 23.174], [3.706, 2.092, 20.525], [0.012, -0.031, 17.402], [1.852, 1.04, 15.659], [0.011, 2.097, 13.91], [0.0, 0.0, 10.548], [1.842, 1.064, 8.808], [0.0, 2.127, 7.049]]}}, {"contact_thickness": "2 layers", "contact_strains": [0.0134, 0.0134], "area_A2": 152.83, "weight": 0.662, "values": {"electron_barrier_eV": 0.924, "hole_barrier_eV": 0.817, "work_function_of_slab_underside_eV": 5.079, "vacuum_level_change_on_adding_sheet_eV": -0.021, "rigid_work_of_separation_J_per_m2": 0.264, "spacing_between_outer_planes_A": 3.471}, "largest_force_eV_per_A": 0.028, "structure_from_learned_potential": {"cell_A": [[-3.684, 12.763, 0.0], [-9.211, -9.572, 0.0], [0.0, 0.0, 30.064]], "symbols": ["Pt", "Se", "Se", "Pt", "Se", "Se", "Pt", "Se", "Se", "Pt", "Se", "Se", "Pt", "Se", "Se", "Pt", "Se", "Se", "Pt", "Se", "Se", "Pt", "Se", "Se", "Pt", "Se", "Se", "Pt", "Se", "Se", "Pt", "Se", "Se", "Pt", "Se", "Se", "Pt", "Se", "Se", "Te", "Te", "Te", "Te", "Te", "Te", "Te", "Te", "Te", "Te", "Te", "Te", "Ti", "Ti", "Ti", "Ti", "Ti", "Ti", "Ti", "Ti", "Ti", "Ti", "Ti", "Ti", "Te", "Te", "Te", "Te", "Te", "Te", "Te", "Te", "Te", "Te", "Te", "Te", "Te", "Te", "Te", "Te", "Te", "Te", "Te", "Te", "Te", "Te", "Te", "Te", "Ti", "Ti", "Ti", "Ti", "Ti", "Ti", "Ti", "Ti", "Ti", "Ti", "Ti", "Ti", "Te", "Te", "Te", "Te", "Te", "Te", "Te", "Te", "Te", "Te", "Te", "Te"], "positions_A": [[-15.56, -0.541, 21.664], [-15.548, 1.58, 23.021], [-13.7, 0.548, 20.385], [-17.391, 2.634, 21.686], [-17.388, 4.755, 23.034], [-15.549, 3.713, 20.36], [-19.237, 5.818, 21.701], [-19.258, 7.956, 23.015], [-17.408, 6.888, 20.359], [-13.705, 2.662, 21.704], [-13.712, 4.799, 23.032], [-11.851, 3.715, 20.383], [-15.562, 5.836, 21.69], [-15.589, 7.957, 23.035], [-13.735, 6.91, 20.359], [-17.418, 9.024, 21.685], [-17.431, 11.149, 23.03], [-15.581, 10.112, 20.395], [-11.873, 5.85, 21.679], [-11.878, 7.971, 23.018], [-10.037, 6.895, 20.329], [-13.738, 9.028, 21.708], [-13.732, 11.144, 23.064], [-11.912, 10.086, 20.384], [-15.568, 12.226, 21.734], [-15.558, 14.368, 23.06], [-13.718, 13.278, 20.429], [-8.188, 5.835, 21.655], [-8.192, 7.961, 22.987], [-6.345, 6.907, 20.332], [-10.036, 9.022, 21.662], [-10.014, 11.131, 23.027], [-8.197, 10.094, 20.336], [-11.875, 12.203, 21.728], [-11.862, 14.337, 23.056], [-10.04, 13.253, 20.388], [-13.705, 15.414, 21.722], [-13.71, 17.564, 23.019], [-11.858, 16.444, 20.374], [-0.003, -0.018, 16.994], [-1.792, 6.377, 16.985], [-2.74, 2.663, 17.027], [-3.667, -1.054, 17.021], [-4.584, -4.782, 17.052], [-4.576, 9.017, 16.999], [-5.5, 5.318, 17.023], [-6.435, 1.627, 16.992], [-7.33, -2.1, 16.996], [-8.268, -5.848, 17.023], [-9.218, 4.262, 17.008], [-10.115, 0.535, 16.936], [-2.143, 0.526, 15.329], [-3.955, 6.885, 15.32], [-4.877, 3.196, 15.329], [-5.801, -0.515, 15.319], [-6.718, -4.262, 15.341], [-3.053, -3.207, 15.342], [-7.657, 5.848, 15.346], [-8.577, 2.146, 15.3], [-9.471, -1.612, 15.295], [-10.403, -5.343, 15.329], [-7.675, -7.99, 15.326], [-12.282, 1.042, 15.297], [-5.224, 11.167, 13.631], [-3.346, 4.784, 13.628], [-4.276, 1.079, 13.626], [-5.194, -2.657, 13.645], [-9.803, 6.389, 13.648], [-6.126, 7.445, 13.648], [-7.034, 3.75, 13.634], [-7.95, 0.015, 13.62], [-8.865, -3.737, 13.63], [-0.599, 2.125, 13.628], [-10.739, 2.671, 13.623], [-2.437, 8.498, 13.621], [0.0, 0.0, 10.381], [-1.842, 6.382, 10.381], [-2.763, 2.659, 10.381], [-3.684, -1.064, 10.381], [-4.606, -4.786, 10.381], [-4.606, 9.041, 10.381], [-5.527, 5.318, 10.381], [-6.448, 1.595, 10.381], [-7.369, -2.127, 10.381], [-8.29, -5.85, 10.381], [-9.211, 4.254, 10.381], [-10.132, 0.532, 10.381], [-2.149, 0.532, 8.693], [-3.992, 6.913, 8.693], [-4.913, 3.191, 8.693], [-5.834, -0.532, 8.693], [-6.755, -4.254, 8.693], [-3.07, -3.191, 8.693], [-7.676, 5.85, 8.693], [-8.597, 2.127, 8.693], [-9.518, -1.595, 8.693], [-10.439, -5.318, 8.693], [-7.676, -7.977, 8.693], [-12.282, 1.064, 8.693], [-5.22, 11.168, 7.0], [-3.377, 4.786, 7.0], [-4.298, 1.064, 7.0], [-5.22, -2.659, 7.0], [-9.825, 6.382, 7.0], [-6.141, 7.445, 7.0], [-7.062, 3.723, 7.0], [-7.983, 0.0, 7.0], [-8.904, -3.723, 7.0], [-0.614, 2.127, 7.0], [-10.746, 2.659, 7.0], [-2.456, 8.509, 7.0]]}, "structure_after_dft": {"cell_A": [[-3.684, 12.763, 0.0], [-9.211, -9.572, 0.0], [0.0, 0.0, 30.064]], "symbols": ["Pt", "Se", "Se", "Pt", "Se", "Se", "Pt", "Se", "Se", "Pt", "Se", "Se", "Pt", "Se", "Se", "Pt", "Se", "Se", "Pt", "Se", "Se", "Pt", "Se", "Se", "Pt", "Se", "Se", "Pt", "Se", "Se", "Pt", "Se", "Se", "Pt", "Se", "Se", "Pt", "Se", "Se", "Te", "Te", "Te", "Te", "Te", "Te", "Te", "Te", "Te", "Te", "Te", "Te", "Ti", "Ti", "Ti", "Ti", "Ti", "Ti", "Ti", "Ti", "Ti", "Ti", "Ti", "Ti", "Te", "Te", "Te", "Te", "Te", "Te", "Te", "Te", "Te", "Te", "Te", "Te", "Te", "Te", "Te", "Te", "Te", "Te", "Te", "Te", "Te", "Te", "Te", "Te", "Ti", "Ti", "Ti", "Ti", "Ti", "Ti", "Ti", "Ti", "Ti", "Ti", "Ti", "Ti", "Te", "Te", "Te", "Te", "Te", "Te", "Te", "Te", "Te", "Te", "Te", "Te"], "positions_A": [[-15.565, -0.546, 21.713], [-15.558, 1.572, 23.06], [-13.704, 0.539, 20.429], [-17.399, 2.634, 21.737], [-17.397, 4.754, 23.077], [-15.553, 3.711, 20.415], [-19.244, 5.82, 21.752], [-19.261, 7.958, 23.054], [-17.409, 6.884, 20.412], [-13.714, 2.654, 21.755], [-13.716, 4.789, 23.076], [-11.862, 3.708, 20.432], [-15.567, 5.833, 21.746], [-15.588, 7.956, 23.078], [-13.738, 6.904, 20.414], [-17.419, 9.021, 21.734], [-17.434, 11.147, 23.065], [-15.578, 10.104, 20.44], [-11.879, 5.843, 21.731], [-11.878, 7.966, 23.058], [-10.044, 6.892, 20.379], [-13.738, 9.024, 21.758], [-13.733, 11.142, 23.101], [-11.911, 10.088, 20.431], [-15.572, 12.22, 21.778], [-15.564, 14.359, 23.098], [-13.721, 13.275, 20.474], [-8.194, 5.832, 21.705], [-8.196, 7.958, 23.025], [-6.347, 6.899, 20.381], [-10.04, 9.02, 21.712], [-10.02, 11.128, 23.066], [-8.198, 10.093, 20.385], [-11.88, 12.204, 21.777], [-11.867, 14.337, 23.096], [-10.043, 13.256, 20.436], [-13.714, 15.41, 21.771], [-13.713, 17.558, 23.058], [-11.868, 16.441, 20.42], [-0.013, -0.015, 16.939], [-1.805, 6.369, 16.934], [-2.75, 2.658, 16.954], [-3.674, -1.054, 16.961], [-4.592, -4.785, 16.984], [-4.588, 9.017, 16.945], [-5.507, 5.312, 16.963], [-6.44, 1.623, 16.937], [-7.34, -2.106, 16.942], [-8.281, -5.853, 16.963], [-9.224, 4.26, 16.951], [-10.124, 0.532, 16.906], [-2.148, 0.527, 15.262], [-3.97, 6.896, 15.271], [-4.894, 3.196, 15.265], [-5.815, -0.52, 15.269], [-6.735, -4.259, 15.292], [-3.062, -3.2, 15.291], [-7.665, 5.849, 15.295], [-8.589, 2.137, 15.26], [-9.493, -1.603, 15.257], [-10.418, -5.333, 15.264], [-7.678, -7.984, 15.273], [-12.282, 1.05, 15.258], [-5.223, 11.159, 13.596], [-3.361, 4.784, 13.59], [-4.288, 1.07, 13.589], [-5.204, -2.661, 13.611], [-9.812, 6.386, 13.614], [-6.135, 7.442, 13.613], [-7.052, 3.74, 13.599], [-7.964, 0.008, 13.589], [-8.876, -3.73, 13.597], [-0.605, 2.124, 13.59], [-10.745, 2.665, 13.591], [-2.446, 8.498, 13.59], [0.0, 0.0, 10.36], [-1.842, 6.382, 10.36], [-2.763, 2.659, 10.36], [-3.684, -1.064, 10.36], [-4.606, -4.786, 10.36], [-4.606, 9.041, 10.36], [-5.527, 5.318, 10.36], [-6.448, 1.595, 10.36], [-7.369, -2.127, 10.36], [-8.29, -5.85, 10.36], [-9.211, 4.254, 10.36], [-10.132, 0.532, 10.36], [-2.149, 0.532, 8.694], [-3.992, 6.913, 8.694], [-4.913, 3.191, 8.694], [-5.834, -0.532, 8.694], [-6.755, -4.254, 8.694], [-3.07, -3.191, 8.694], [-7.676, 5.85, 8.694], [-8.597, 2.127, 8.694], [-9.518, -1.595, 8.694], [-10.439, -5.318, 8.694], [-7.676, -7.977, 8.694], [-12.282, 1.064, 8.694], [-5.22, 11.168, 7.006], [-3.377, 4.786, 7.006], [-4.298, 1.064, 7.006], [-5.22, -2.659, 7.006], [-9.825, 6.382, 7.006], [-6.141, 7.445, 7.006], [-7.062, 3.723, 7.006], [-7.983, 0.0, 7.006], [-8.904, -3.723, 7.006], [-0.614, 2.127, 7.006], [-10.746, 2.659, 7.006], [-2.456, 8.509, 7.006]]}}], "run_times": ["starting structure from the learned potential PET-MAD, 2 runs (9 to 111 atoms): 15 to 36 s each on 16 vCPUs (AMD EPYC).", "r²SCAN+rVV10 relaxation in our DFT code (9 atoms): 42 s on 16 vCPUs (Intel Xeon).", "r²SCAN+rVV10 single point in our DFT code (9 atoms): 70 s on 16 vCPUs (Intel Xeon).", "r²SCAN+rVV10 single points on the whole and its two parts in our DFT code (9 atoms): 38 s on 16 vCPUs (Intel Xeon).", "r²SCAN+rVV10 relaxation in our DFT code (111 atoms): 943 s on 60 vCPUs (Intel Xeon).", "r²SCAN+rVV10 single point in our DFT code (111 atoms): 329 s on 60 vCPUs (AMD EPYC).", "r²SCAN+rVV10 single points on the whole and its two parts in our DFT code (111 atoms): 156 s on 60 vCPUs (AMD EPYC)."]}